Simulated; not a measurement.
{"formula": "BaSe", "space_group": "Fm-3m", "property": "Seebeck coefficient against doping and temperature", "of": {"carriers": "holes"}, "method": {"name": "Boltzmann equation at a constant relaxation time, on HSE06's bands with spin–orbit coupling, as our own script fitted them to its levels and r²SCAN's", "program": "The DFT code and BoltzTraP2 26.3.1"}, "notes": ["BoltzTraP2 interpolated the bands from 107 k-points that symmetry leaves distinct, and misses further points near the edges by about 1 meV.", "Each mass is that of one parabolic band with as many holes and the same conductivity or Seebeck coefficient.", "While one sign of carrier conducts, the coefficient depends on how the relaxation time changes with energy, and not on its length. The second set of values has scattering in proportion to the density of states, which in doped crystals missed measurements by more, nearly always falling short, and sometimes had the wrong sign.", "Doping only moves the Fermi level in the static crystal's bands, which is crude at 10²¹ per cm³. Phonon drag and polarons are left out, and whether the crystal can be so doped or so heated isn't calculated.", "The remaining notes are on the crystal's structure and ground state.", "The gap in r²SCAN+rVV10 is typically 20 to 30% too narrow, by our tests."], "caution": "Some of these results are doubtful; see the notes after them.", "structure": {"cell": {"a": 6.609}, "sites": [["Ba", "4a", 0, 0, 0], ["Se", "4b", 0.5, 0.5, 0.5]], "relaxed_in": "r²SCAN+rVV10", "starting_structure": "a measured one from the Crystallography Open Database"}, "values": {"net_doping_per_cm3": [1e+18, 1e+19, 1e+20, 1e+21], "seebeck_coefficient_microvolt_per_K": {"300 K": [523, 327, 151, 78], "600 K": [647, 450, 263, 132], "900 K": [731, 533, 340, 176]}, "seebeck_coefficient_with_scattering_by_density_of_states_microvolt_per_K": {"300 K": [461, 267, 95, 6], "600 K": [556, 359, 170, 42], "900 K": [623, 425, 232, 79]}, "conductivity_over_relaxation_time_1e18_per_ohm_m_s": {"300 K": [0.041, 0.4, 3.8, 30], "600 K": [0.035, 0.35, 3.4, 29], "900 K": [0.03, 0.3, 3.0, 27]}, "fermi_level_below_the_valence_band_top_eV": {"300 K": [-0.09, -0.03, 0.05, 0.21], "600 K": [-0.25, -0.13, 0.0, 0.18], "900 K": [-0.44, -0.26, -0.08, 0.15]}, "conductivity_mass_in_electron_masses": {"300 K": [0.7, 0.7, 0.74, 0.94], "600 K": [0.81, 0.81, 0.83, 0.98], "900 K": [0.92, 0.93, 0.94, 1.1]}, "seebeck_mass_in_electron_masses": {"300 K": [1.3, 1.3, 1.3, 2.7], "600 K": [1.6, 1.7, 1.8, 2.6], "900 K": [2.1, 2.1, 2.2, 2.6]}, "highest_power_factor_over_relaxation_time_1e10_W_per_m_K2_s": {"300 K": 18, "600 K": 50, "900 K": 83}, "doping_at_that_power_factor_per_cm3": {"300 K": 1e+21, "600 K": 1e+21, "900 K": 1e+21}, "seebeck_coefficient_at_that_power_factor_microvolt_per_K": {"300 K": 78, "600 K": 132, "900 K": 176}, "with_a_coefficient_of_at_least_100_microvolt_per_K": {"highest_power_factor_over_relaxation_time_1e10_W_per_m_K2_s": {"300 K": 9.3}, "doping_at_that_power_factor_per_cm3": {"300 K": 3e+20}, "seebeck_coefficient_at_that_power_factor_microvolt_per_K": {"300 K": 100}}, "gap_of_these_bands_eV": 2.66}, "ground_state": {"method": "r²SCAN+rVV10", "program": "dft", "energy_above_hull_meV_per_atom": 0, "magnetic_order": "none"}, "notes_on_the_results": {"notes": ["The bands are r²SCAN's, corrected by a fit to HSE06's own levels at 56 k-points. Near the edges the fit misses a point that is left out of it by about 1 meV, on average.", "The bands have a gap of 2.66 eV, against a gap of 2.23 eV in r²SCAN with spin–orbit coupling.", "Within 0.3 eV of their top, the valence bands have maxima at Γ (one valley, shared by 2 bands) and at X (3 valleys, 0.20 eV lower). Valleys with a barrier of under 15 meV between them count as one.", "The highest power factor is sought among the dopings of 10¹⁷ to 10²¹ per cm³ that give the coefficient the carriers' own sign, and leave the Fermi level within 0.5 eV of the gap. At 300, 600 and 900 K it is still rising at one of those limits. At 300 K its coefficient is under 100 μV/K in size, so the carriers' own conduction of heat would leave a poor thermoelectric."], "on_the_method": {"known_error": "In our only tests with gaps over 1 eV in r²SCAN, on three oxides and TiCoSb, whose gaps reach 2.2 eV, it fell short of all 14 measured coefficients, typically by a third."}}, "run_times": {"this_property": ["r²SCAN single point, 2 runs (2 atoms): 5 s (5×5×5 k-mesh) and 5 s (8×8×8 k-mesh) on 4 vCPUs (AMD EPYC).", "r²SCAN single point with band energies, 3 runs (2 atoms, 5×5×5 k-mesh): from 4 s (bands at 11 k-points) to 6 s (bands at 47 k-points) on 4 vCPUs (AMD EPYC), summing to 15 s.", "r²SCAN+SOC single point with band energies, 4 runs (2 atoms, 5×5×5 k-mesh): from 6 s (bands at 8 k-points) to 12 s (bands at 49 k-points) on 4 vCPUs (AMD EPYC), summing to 37 s.", "Gaussian-process model of a hybrid's correction to the bands, 3 runs: 1 s each on 4 vCPUs (AMD EPYC), summing to 3 s.", "HSE06+SOC single point with band energies, 2 runs (2 atoms, 4×4×4 k-mesh, light settings): 22 s (bands at 28 k-points) and 22 s (bands at 20 k-points) on 16 vCPUs (AMD EPYC).", "BoltzTraP2, band interpolation and Boltzmann transport (2 atoms, 4 bands, 107 irreducible k-points): 7 s on 4 vCPUs (AMD EPYC).", "BoltzTraP2, band interpolation and search for valleys (2 atoms, 4 bands, 107 irreducible k-points): 4 s on 4 vCPUs (AMD EPYC).", "Together these used 17 vCPU-minutes."]}}